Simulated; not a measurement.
{"formula": "CaZrGeO5", "space_group": "P-1", "property": "refractive index and optical absorption", "method": {"name": "r²SCAN by independent particles, moved to HSE06's gap, without excitons, local fields, phonons or spin–orbit coupling", "program": "dft", "known_error": "In our tests on 54 crystals with direct gaps over 1.2 eV, it missed the refractive index measured below the gap by 3% on average, while Abbe numbers were about a quarter too high, and absorption near the edge was often only half the measured."}, "notes": ["The remaining notes are on the crystal's structure and ground state.", "The gap in r²SCAN is typically 20 to 30% too narrow, by our tests."], "structure": {"cell": {"a": 5.579, "b": 5.79, "c": 7.47, "alpha": 104.41, "beta": 101.8, "gamma": 107.27}, "sites": [["Ca", "2i", 0.346, 0.6808, 0.2051], ["Zr", "1a", 0, 0, 0], ["Zr", "1b", 0, 0, 0.5], ["Ge", "2i", 0.3148, 0.6747, 0.7508], ["O", "2i", 0.0736, 0.6628, 0.8729], ["O", "2i", 0.1028, 0.9303, 0.2509], ["O", "2i", 0.2828, 0.3748, 0.6044], ["O", "2i", 0.3113, 0.8912, 0.6253], ["O", "2i", 0.3974, 0.2461, 0.0568]], "relaxed_in": "r²SCAN", "starting_structure": "a calculated one from the Materials Project"}, "values": {"refractive_index_at_long_wavelengths": 1.85, "electronic_permittivity": 3.42, "refractive_index_at_589_nm": 1.88, "refractive_index_at_589_nm_by_polarisation": {"at 48° from a": 1.84, "at 40° from b": 1.87, "at 19° from c": 1.92}, "birefringence_at_long_wavelengths": 0.075, "birefringence_at_589_nm": 0.082, "abbe_number": 44, "onset_of_direct_absorption_at_1_per_μm_eV": 5.89, "onset_above_band_gap_eV": 0.22, "onset_of_direct_absorption_at_10_per_μm_eV": 6.54, "direct_absorption_at_589_nm_per_μm": 0, "efficiency_of_an_ideal_solar_cell_0.5_μm_thick_by_direct_absorption_percent": 0.0}, "ground_state": {"method": "r²SCAN", "program": "dft", "energy_above_hull_meV_per_atom": 10, "magnetic_order": "none"}, "notes_on_the_results": {"notes": ["Every transition is moved up by 1.14 eV, which makes the least direct gap 5.68 eV, as in HSE06. That is also its band gap, to within 0.02 eV.", "The transition across r²SCAN's least direct gap, at Γ, is weak: its Kane energy 2|p|²/m is 0.26 eV, as a mean over polarisations. The first transition at that point whose mean Kane energy is 1 eV or more lies 0.85 eV higher.", "Some polarisation reaches 1 per μm at 5.80 eV, and at 6.41 eV all of them do, a spread of 0.60 eV.", "Up to 13 eV, the mean ε₂, smoothed, has peaks of 5.6 at 7.4 eV and 4.0 at 11.6 eV.", "The onsets share the error of HSE06's gap. In our tests on crystals other than halides to which it gave 4 to 6 eV, HSE06 missed 14 measured band gaps by 0.4 eV on average, nearly always too narrow, and 28 edges of absorption by as much, either way."]}, "run_times": {"this_property": ["HSE06 single point with band energies (16 atoms, 36 k-points, bands at 2 k-points): 61 s on 16 vCPUs (AMD EPYC).", "r²SCAN single point with independent-particle optics, 2 runs (16 atoms, 100 k-points): 11 s (1 k-point for the optics, 50 empty bands) and 2.5 min (67 empty bands) on 16 vCPUs (AMD EPYC).", "Together these used 59 vCPU-minutes."]}}